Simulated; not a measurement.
{"formula": "C24H16CoN10Se2", "space_group": "P-1", "property": "band gap", "method": {"name": "HSE06, without phonons or spin–orbit coupling", "program": "dft", "known_error": "In our tests on 44 magnetic insulators of 3d metals, HSE06 missed the measured gap, mostly an edge of absorption, by 0.7 eV on average, and was usually too wide."}, "notes": ["HSE06 can open a false gap in a magnetic chalcogenide, pnictide or intermetallic compound of V, Cr, Fe, Co or Ni that is really a metal, or make a real gap far too wide: in one of our tests three times the measured one.", "Excitations within a partly filled d shell can absorb light far below this gap.", "Coordinates of k are in the reciprocal axes of the conventional cell.", "The remaining notes are on the crystal's structure and ground state.", "r²SCAN+rVV10 can choose the wrong magnetic order, or give one to a crystal that really has none."], "caution": "The crystal's structure or ground state is in some doubt; see the notes after the results.", "values": {"band_gap_eV": 2.87, "gap_type": "direct", "valence_top_at": "zone-boundary point k = (0, 0, 0.5)", "conduction_bottom_at": "zone-boundary point k = (0, 0, 0.5)", "least_direct_gap_eV": 2.87}, "structure": {"cell": {"a": 7.973, "b": 8.393, "c": 9.315, "alpha": 82.02, "beta": 73.78, "gamma": 77.41}, "sites": [["Co", "1a", 0, 0, 0], ["C", "2i", 0.0014, 0.7981, 0.7333], ["C", "2i", 0.2538, 0.1545, 0.7287], ["C", "2i", 0.2903, 0.4897, 0.8638], ["C", "2i", 0.3438, 0.3636, 0.9612], ["C", "2i", 0.3613, 0.8212, 0.9939], ["C", "2i", 0.3907, 0.94, 0.8659], ["C", "2i", 0.4063, 0.504, 0.2756], ["C", "2i", 0.4148, 0.1706, 0.6269], ["C", "2i", 0.4162, 0.5565, 0.7449], ["C", "2i", 0.4309, 0.9338, 0.3529], ["C", "2i", 0.4433, 0.0513, 0.232], ["C", "2i", 0.4735, 0.6991, 0.0602], ["N", "2i", 0.0156, 0.1481, 0.1523], ["N", "2i", 0.1849, 0.7024, 0.185], ["N", "2i", 0.1925, 0.8162, 0.0737], ["N", "2i", 0.2413, 0.043, 0.8462], ["N", "2i", 0.3557, 0.6303, 0.1785], ["H", "2i", 0.1303, 0.2335, 0.717], ["H", "2i", 0.1502, 0.5397, 0.8769], ["H", "2i", 0.2476, 0.3108, 0.0508], ["H", "2i", 0.302, 0.9248, 0.4295], ["H", "2i", 0.2988, 0.4609, 0.3609], ["H", "2i", 0.3254, 0.1348, 0.2148], ["H", "2i", 0.3709, 0.6561, 0.6694], ["H", "2i", 0.4169, 0.2639, 0.5342], ["Se", "2i", 0.0223, 0.713, 0.564]], "relaxed_in": "r²SCAN+rVV10", "starting_structure": "a measured one from the Crystallography Open Database"}, "ground_state": {"method": "r²SCAN+rVV10", "program": "dft", "energy_above_hull_meV_per_atom": 270, "band_gap_eV": 1.33, "magnetic_order": "ferromagnetic", "kind_of_order_is_decided_in_this_method": false}, "notes_on_the_results": {"notes": ["Both edges belong to the majority spin.", "The remaining notes are on the crystal's structure and ground state.", "The magnetic order is undecided, since the lowest states are too close to rank with confidence. The spins lie 8.0 Å or more apart and hardly couple, so they would be paramagnetic at all but the lowest temperatures.", "The gap depends on the order: in r²SCAN+rVV10 and on the same k-points, another state, with opposed spins and no net moment, has a gap that is 0.06 eV wider.", "With one of its ions in another spin state, the crystal lies lower than in the state to which the values belong."]}, "run_times": {"this_property": ["HSE06 single point with band energies (53 atoms, 12 k-points, bands at 6 k-points, spin-polarised): 2.9 min on 16 vCPUs (Intel Xeon)."]}}